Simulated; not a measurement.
{"series": "The residual resistivity of RuAl (CsCl type) with defects, about 25 for each 100 of all the crystal's sites", "what_changes": "the defect", "about": "These values are gathered from the members' own records, and the series may have further members that aren't given here. A pair of members is compared in the methods that have both. The methods disagree on it if two put it in opposite orders, each by more than any stated margin, and it's otherwise too close to tell if one is within that margin. Signs are counted likewise. A percentage is null where the mean size is within the margin. Agreement between methods doesn't show that they're right.", "quantities": [{"quantity": "the residual resistivity, in µΩ·cm", "methods_and_checks": ["The Kubo–Greenwood formula on plane-wave DFT in VASP, with our own extrapolation from an added scattering rate η to none, in three random supercells of about 200 sites, with their atoms at rest after relaxations by a learned potential and then PBEsol. The cells' scatter leaves a value unsure by several per cent or more, in all the methods alike, so close members' order is unsure. We didn't calculate whether a crystal would hold so much disorder. We compared about 680 of our results with about 3 defects for each 100 sites, in PBEsol, with the dilute limit by another method and program, which they needn't match exactly. In hosts with ample carriers, about 530 defects with no spin gave a median of 0.99 times that limit, with four fifths between 0.78 and 1.22 times, and all between 0.3 and 2.5. Another 70 weak scatterers, whose limit is under 5 µΩ·cm, gave 0.8 to 2.3 times, and 34 that were run with spin 0.2 to 1.9. In semimetals and other hosts with few carriers, 46 gave 0.1 to 3.3 times. That leaves out the cases that we call unresolved and ten whose guests lay in another place, and no larger amount was compared. The functionals share these errors, so their spread is no bound on them. This method narrowly passed its lab check on crystals. r²SCAN (or PBEsol, for three with moments) was off by a factor of 1.32 on average, where our limit for passing is 1.35, against the measured residual resistivities of 21 crystals with 2 to 26% of vacancies or solutes. It gave 0.6 to 1.3 times the measured value, but 3.5 times for one nitride whose perfect crystal is unstable. It put in the right order all ten pairs that differ only in amount, and whose measured values differ by over 20%. None had interstitials or exchanged atoms, and none was of NiAl, TiN, Ru, Mo, Rh or Ir."], "members": [{"member": "Ga on sites of Al", "r²SCAN": 4.5, "PBEsol": 4.3, "LDA": 4.3}, {"member": "Ge on sites of Al", "note": "In PBEsol and LDA a higher range of η moves the value by over 20%.", "r²SCAN": 7.3, "PBEsol": 8.2, "LDA": 8.3}, {"member": "Rh on sites of Ru", "r²SCAN": 12.0, "PBEsol": 12.4, "LDA": 12.4}, {"member": "Sb on sites of Al", "note": "In r²SCAN, PBEsol and LDA a higher range of η moves the value by over 20%.", "r²SCAN": 31.0, "PBEsol": 31.5, "LDA": 30.4}, {"member": "Si on sites of Al", "r²SCAN": 7.6, "PBEsol": 8.2, "LDA": 8.2}, {"member": "Sn on sites of Al", "note": "In r²SCAN, PBEsol and LDA a higher range of η moves the value by over 20%.", "r²SCAN": 3.8, "PBEsol": 4.8, "LDA": 4.9}], "agreement": {"margin": 2.0, "all methods": {"on_each_member's_sign": {"agree": 6, "disagree": 0}, "on_each_pair's_order": {"agree": 13, "disagree": 0, "too_close_to_tell": 2}}, "PBEsol against r²SCAN": {"on_each_member's_sign": {"agree": 6, "disagree": 0}, "on_each_pair's_order": {"agree": 13, "disagree": 0, "too_close_to_tell": 2}, "mean_difference": 0.533, "mean_absolute_difference_as_percent_of_the_mean_size": 5.4, "mean_absolute_difference_in_changes_between_members_as_percent_of_their_mean_size": 4.8}, "LDA against r²SCAN": {"on_each_member's_sign": {"agree": 6, "disagree": 0}, "on_each_pair's_order": {"agree": 13, "disagree": 0, "too_close_to_tell": 2}, "mean_difference": 0.383, "mean_absolute_difference_as_percent_of_the_mean_size": 5.9, "mean_absolute_difference_in_changes_between_members_as_percent_of_their_mean_size": 7.7}}}]}